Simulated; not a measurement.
{"material": "amorphous SiO₂/largely crystalline HfO₂ with an oxide layer of 50% Lu and 50% Ti", "family": "dipole layers between amorphous silica and largely crystalline hafnia", "design": {"dopant": "Lu", "codopant": "Ti", "share": 50}, "added_cations_1e14_per_cm2": {"Lu": 3.63, "Ti": 3.63}, "method": "Learned potentials made this structure. NEP89 quenched the two films, and PET-MAD relaxed them, and then, with every mass set to 25 u, melted the middle of the stack at 5000 K, held it at 3200 K for 4.5 ps, cooled it to 1400 K in 9 ps and then to 100 K, and relaxed it. r²SCAN at 500 eV (PAW, Γ point, dipole correction) then relaxed it for up to 12 steps, towards 0.12 eV/Å. Atoms tagged 0 stayed where the potentials put them, and those tagged 2 moved as one body. The undoped stacks' and crystalline oxides' values were calculated beforehand in the DFT code, with the same PAW files. A threshold shift is the vacuum step of a blank, which is the same stack with a layer of HfO₂, less this stack's.", "check_against_measurements": "This method missed its check: for six elements, differences between mean shifts were 0.32 V off, where 0.25 was allowed and predicting no change gives 0.44. That supports a large change's direction, and not its size. The other quantities are unchecked. No measured shift was compared for Lu. Measured with Ti alone, in other stacks: about +0.25 V for 1 nm of its oxide (Maeng et al., Applied Physics Letters 96, 082905, 2010).", "limits": "There is no silicon channel, gate metal or fixed charge, and the layer was put at the interface by hand. The potentials have no explicit long-range electrostatics. PET-MAD's energies favour large dipoles more than r²SCAN's do, so it probably exaggerates differences between layers. The slab's free faces can set its gap. The melt's height is fixed by an assumed volume for each oxide, which the added thickness mostly repeats.", "note": "This is one small glass. Its step scatters from glass to glass by 0.6 to 1.2 V, depending on the layer, so only the mean of many is a prediction. A state's shares are as the DFT code divides it among the atoms, and another division would give other shares.", "zero_of_the_shifts": "The blank only adds HfO₂ to HfO₂, which should shift nothing, yet its vacuum step lies 0.26 ± 0.05 V from that of the stack with no layer, for an unknown cause. So the zero of these shifts is unsure by about that much, and those from the blank were mostly more negative than the measured ones. This layer's mean shift is negative from the blank and positive from the stack with no layer, so the calculation doesn't show which way it moves a threshold.", "threshold_shift_of_all_cells_V": {"mean": -0.128, "standard_error": 0.069, "cells": 127, "mean_from_the_stack_with_no_layer": 0.135}, "r2SCAN": {"vacuum_step_hafnia_less_silica_eV": -1.28, "slab_gap_eV": 3.238, "highest_filled_state_shares": {"O": 0.89, "Si": 0.01, "Hf": 0.03, "Lu": 0.06, "Ti": 0.01}, "lowest_empty_state_shares": {"O": 0.21, "Si": 0.0, "Hf": 0.04, "Lu": 0.0, "Ti": 0.75}, "threshold_shift_V": -0.542, "largest_force_left_eV_per_angstrom": 0.057, "dopants": {"Lu": {"effective_coordination_number": 5.18, "oxygen_bond_angstrom": 2.191, "share_of_its_oxygens_on_Si": 0.29, "share_of_its_oxygens_on_Hf": 0.59}, "Ti": {"effective_coordination_number": 4.46, "oxygen_bond_angstrom": 1.873, "share_of_its_oxygens_on_Si": 0.29, "share_of_its_oxygens_on_Hf": 0.65}}, "Si_O_Si_bridges": 43, "oxygens_on_one_Si": 10, "O_O_bonds": 0}, "structure_from_the_learned_potentials": {"cell_angstrom": [10.5, 10.5, 29.0], "elements": "O O Si O O O O O O Si Si Si Si O O Si O Si O O O Si Si O O Si O O Si O O O O Si O Si Si O O Si O O O O O O O O Si O O O Si O O O O Si Si Si Si O Si Si O O O O O Si O O Hf O O Hf O Hf Hf O O O Hf Hf O O Hf O Hf O Hf O O O Hf O Hf O O O O O Hf O O O O O O O O O O O O O O O O Hf O O Hf Hf O O O Hf O O Hf Hf O O O Hf O O Hf Hf O Hf Hf Hf O Lu O Ti O O Ti O O O O Ti Lu O Ti O O O Lu O Lu O", "tags": "1100100101001000111011101110101010011110011010010110010101100001001110102121212121212111222222121111122122221112111121111112112222112222122121221111111111111111111111", "positions_angstrom": [[2.987, 3.041, 15.364], [4.387, 8.551, 10.006], [0.344, 5.976, 6.338], [9.718, 9.804, 5.527], [4.189, 2.084, 10.336], [4.152, 6.838, 8.025], [7.251, 0.693, 5.411], [1.567, 2.371, 10.512], [0.529, 8.757, 7.645], [7.23, 1.346, 13.799], [0.458, 9.596, 9.017], [3.5, 6.407, 6.598], [4.057, 5.332, 11.965], [6.832, 5.11, 6.888], [0.654, 3.058, 8.07], [5.507, 4.121, 6.757], [6.943, 10.246, 9.914], [9.703, 8.522, 11.451], [8.089, 5.106, 9.41], [6.113, 8.684, 8.031], [3.348, 0.394, 15.064], [5.256, 3.241, 9.868], [8.192, 3.69, 10.301], [4.323, 5.068, 6.141], [10.015, 6.985, 11.705], [1.913, 9.389, 11.482], [4.172, 5.117, 13.643], [5.189, 3.599, 8.265], [0.418, 2.154, 9.386], [5.562, 2.706, 5.885], [4.876, 6.717, 11.805], [8.28, 10.356, 7.614], [5.637, 9.227, 12.08], [6.818, 10.139, 8.298], [4.544, 0.043, 5.495], [2.715, 1.76, 14.395], [2.898, 1.835, 11.303], [2.957, 8.378, 12.177], [8.246, 9.024, 11.988], [5.759, 1.071, 6.048], [3.595, 9.379, 7.645], [2.505, 5.292, 11.624], [6.825, 2.842, 10.078], [9.48, 6.137, 7.268], [3.078, 2.317, 12.869], [8.721, 3.647, 7.618], [3.735, 7.748, 5.636], [1.711, 9.088, 9.909], [0.486, 8.895, 6.011], [9.496, 2.687, 10.044], [9.684, 9.112, 9.906], [1.92, 6.02, 6.816], [4.563, 8.34, 8.449], [7.041, 0.832, 12.287], [1.916, 9.595, 5.566], [4.93, 4.387, 10.97], [0.292, 7.362, 5.442], [4.47, 8.235, 11.584], [6.981, 9.93, 11.503], [8.717, 0.44, 6.143], [3.476, 9.358, 6.017], [0.119, 4.393, 5.859], [10.071, 3.192, 6.854], [7.528, 4.258, 13.34], [9.642, 1.796, 6.141], [0.574, 0.648, 8.641], [0.45, 9.376, 12.197], [2.691, 0.278, 11.557], [6.749, 5.636, 13.525], [8.234, 5.179, 7.755], [6.643, 0.328, 14.942], [5.866, 0.78, 7.644], [6.72, 6.046, 22.062], [1.379, 5.551, 14.456], [4.971, 7.159, 21.771], [6.592, 7.198, 17.896], [6.718, 4.673, 23.534], [5.09, 4.415, 19.514], [1.472, 3.382, 23.162], [6.93, 5.791, 19.768], [3.221, 4.673, 23.533], [6.654, 0.574, 19.966], [8.471, 8.632, 23.158], [3.356, 1.942, 18.354], [1.473, 9.887, 21.576], [10.154, 3.236, 19.407], [8.544, 4.487, 19.491], [10.212, 0.535, 19.699], [3.219, 6.046, 22.06], [3.22, 9.923, 23.534], [10.221, 0.799, 22.058], [10.22, 4.675, 23.535], [3.221, 2.232, 23.589], [6.721, 7.482, 23.587], [1.521, 9.7, 19.388], [1.472, 4.637, 21.579], [10.385, 7.342, 17.672], [9.082, 5.596, 17.634], [6.699, 8.048, 15.978], [6.809, 5.476, 16.354], [8.452, 8.273, 17.857], [8.469, 4.637, 21.58], [8.471, 3.382, 23.162], [6.645, 8.544, 19.52], [10.221, 2.234, 23.586], [3.22, 7.482, 23.585], [4.971, 1.911, 21.772], [10.221, 7.485, 23.586], [7.91, 3.17, 17.703], [7.857, 0.421, 17.859], [3.754, 6.041, 16.107], [8.469, 9.887, 21.574], [1.768, 0.566, 17.807], [4.594, 8.093, 14.439], [5.005, 0.548, 17.916], [3.249, 0.591, 19.914], [8.47, 7.162, 21.771], [3.309, 3.334, 19.784], [6.784, 3.175, 19.854], [5.534, 6.477, 14.873], [3.207, 8.518, 19.65], [4.988, 5.953, 18.26], [0.018, 1.905, 17.87], [6.72, 0.796, 22.062], [1.441, 5.925, 17.928], [1.694, 3.068, 17.934], [10.22, 9.925, 23.528], [1.472, 8.632, 23.158], [4.97, 9.884, 21.577], [1.472, 1.914, 21.772], [8.452, 9.695, 19.403], [1.421, 4.51, 19.444], [4.972, 4.635, 21.577], [6.721, 2.232, 23.588], [6.721, 9.923, 23.533], [4.971, 8.63, 23.161], [10.205, 5.718, 19.977], [8.47, 1.913, 21.771], [3.22, 0.796, 22.063], [3.225, 6.994, 18.181], [1.47, 7.162, 21.77], [4.942, 9.658, 19.429], [10.22, 6.047, 22.063], [4.972, 3.381, 23.16], [8.812, 1.328, 14.182], [8.394, 9.658, 16.054], [1.761, 8.472, 17.542], [8.345, 4.423, 16.416], [10.057, 0.395, 16.573], [10.359, 8.524, 19.359], [10.155, 2.564, 14.472], [6.679, 2.892, 13.732], [8.68, 4.23, 14.524], [3.111, 5.825, 19.907], [4.812, 8.4, 17.668], [2.881, 4.891, 15.003], [5.022, 9.634, 15.711], [0.195, 3.394, 13.061], [6.618, 1.845, 18.494], [1.133, 1.316, 14.548], [8.246, 4.152, 11.872], [10.056, 3.171, 16.288], [0.638, 5.388, 12.488], [10.204, 8.33, 15.916], [1.254, 9.921, 15.888], [5.114, 2.99, 17.993]]}, "structure_after_r2SCAN": {"cell_angstrom": [10.5, 10.5, 29.0], "elements": "O O Si O O O O O O Si Si Si Si O O Si O Si O O O Si Si O O Si O O Si O O O O Si O Si Si O O Si O O O O O O O O Si O O O Si O O O O Si Si Si Si O Si Si O O O O O Si O O Hf O O Hf O Hf Hf O O O Hf Hf O O Hf O Hf O Hf O O O Hf O Hf O O O O O Hf O O O O O O O O O O O O O O O O Hf O O Hf Hf O O O Hf O O Hf Hf O O O Hf O O Hf Hf O Hf Hf Hf O Lu O Ti O O Ti O O O O Ti Lu O Ti O O O Lu O Lu O", "tags": "1100100101001000111011101110101010011110011010010110010101100001001110102121212121212111222222121111122122221112111121111112112222112222122121221111111111111111111111", "positions_angstrom": [[3.562, 3.054, 15.287], [4.397, 8.638, 9.995], [0.344, 5.976, 6.338], [9.718, 9.804, 5.527], [4.328, 2.07, 10.24], [4.152, 6.838, 8.025], [7.251, 0.693, 5.411], [1.702, 2.381, 10.403], [0.529, 8.757, 7.645], [7.546, 1.601, 13.592], [0.458, 9.596, 9.017], [3.5, 6.407, 6.598], [4.253, 5.439, 11.86], [6.832, 5.11, 6.888], [0.654, 3.058, 8.07], [5.507, 4.121, 6.757], [7.002, 10.281, 9.89], [9.75, 8.689, 11.514], [8.131, 5.134, 9.386], [6.113, 8.684, 8.031], [3.688, 0.482, 14.682], [5.371, 3.249, 9.831], [8.293, 3.67, 10.184], [4.323, 5.068, 6.141], [10.064, 7.166, 11.814], [1.988, 9.494, 11.468], [4.442, 5.183, 13.513], [5.189, 3.599, 8.265], [0.482, 2.14, 9.368], [5.562, 2.706, 5.885], [5.05, 6.845, 11.713], [8.28, 10.356, 7.614], [5.68, 9.418, 12.037], [6.818, 10.139, 8.298], [4.544, 0.043, 5.495], [3.122, 1.923, 14.187], [3.037, 1.9, 11.199], [3.019, 8.461, 12.169], [8.318, 9.259, 12.07], [5.759, 1.071, 6.048], [3.595, 9.379, 7.645], [2.705, 5.488, 11.516], [6.93, 2.83, 9.962], [9.48, 6.137, 7.268], [3.389, 2.522, 12.683], [8.721, 3.647, 7.618], [3.735, 7.748, 5.636], [1.734, 9.145, 9.916], [0.486, 8.895, 6.011], [9.561, 2.629, 10.01], [9.7, 9.152, 9.935], [1.92, 6.02, 6.816], [4.563, 8.34, 8.449], [7.084, 1.078, 12.143], [1.916, 9.595, 5.566], [5.09, 4.429, 10.906], [0.292, 7.362, 5.442], [4.551, 8.353, 11.58], [7.037, 10.105, 11.485], [8.717, 0.44, 6.143], [3.476, 9.358, 6.017], [0.119, 4.393, 5.859], [10.071, 3.192, 6.854], [7.802, 4.482, 13.156], [9.642, 1.796, 6.141], [0.574, 0.648, 8.641], [0.528, 9.554, 12.201], [2.785, 0.371, 11.585], [7.005, 5.845, 13.254], [8.234, 5.179, 7.755], [7.064, 0.555, 14.734], [5.866, 0.78, 7.644], [7.175, 6.486, 21.605], [1.738, 5.574, 14.412], [5.426, 7.6, 21.314], [7.037, 7.552, 17.609], [7.174, 5.113, 23.077], [5.575, 4.725, 19.08], [1.928, 3.823, 22.705], [7.455, 6.202, 19.311], [3.677, 5.114, 23.076], [7.059, 1.001, 19.525], [8.926, 9.073, 22.701], [3.798, 2.34, 17.766], [1.929, 10.328, 21.118], [10.634, 3.612, 19.012], [9.013, 4.822, 19.059], [10.643, 0.944, 19.266], [3.675, 6.486, 21.602], [3.676, 10.363, 23.077], [10.676, 1.24, 21.601], [10.676, 5.116, 23.078], [3.676, 2.673, 23.132], [7.176, 7.923, 23.13], [1.98, 10.104, 18.966], [1.928, 5.077, 21.121], [10.828, 7.632, 17.365], [9.583, 5.873, 17.203], [7.094, 8.264, 15.618], [7.234, 5.699, 16.067], [8.897, 8.551, 17.508], [8.924, 5.078, 21.122], [8.926, 3.822, 22.704], [7.078, 8.962, 19.14], [10.676, 2.675, 23.129], [3.675, 7.922, 23.127], [5.426, 2.351, 21.314], [10.676, 7.926, 23.129], [8.447, 3.424, 17.33], [8.24, 0.69, 17.436], [4.161, 6.188, 15.908], [8.924, 10.327, 21.117], [2.2, 0.931, 17.354], [4.841, 8.232, 14.25], [5.425, 0.889, 17.412], [3.703, 1.034, 19.428], [8.926, 7.602, 21.313], [3.772, 3.744, 19.227], [7.257, 3.566, 19.422], [5.867, 6.67, 14.659], [3.648, 8.934, 19.274], [5.436, 6.336, 17.957], [0.439, 2.23, 17.455], [7.176, 1.237, 21.604], [1.904, 6.257, 17.5], [2.088, 3.45, 17.472], [10.675, 10.366, 23.07], [1.927, 9.073, 22.701], [5.426, 10.324, 21.12], [1.928, 2.354, 21.314], [8.921, 10.045, 18.985], [1.869, 4.867, 19.0], [5.427, 5.075, 21.119], [7.177, 2.673, 23.13], [7.177, 10.364, 23.076], [5.427, 9.07, 22.703], [10.654, 6.155, 19.496], [8.926, 2.354, 21.313], [3.676, 1.237, 21.605], [3.658, 7.355, 17.828], [1.926, 7.603, 21.312], [5.363, 10.078, 19.0], [10.675, 6.488, 21.605], [5.427, 3.822, 22.703], [9.161, 1.561, 13.745], [8.809, 9.863, 15.675], [2.184, 8.808, 17.196], [8.795, 4.722, 16.03], [10.446, 0.627, 16.245], [10.804, 8.939, 18.976], [10.515, 2.775, 14.084], [7.016, 3.143, 13.739], [9.113, 4.594, 14.147], [3.499, 6.24, 19.507], [5.242, 8.741, 17.315], [3.264, 4.962, 14.94], [5.411, 9.861, 15.393], [0.554, 3.589, 12.669], [7.079, 2.175, 18.028], [1.518, 1.612, 14.323], [8.405, 4.163, 11.712], [10.458, 3.429, 15.852], [0.881, 5.643, 12.476], [10.624, 8.536, 15.559], [1.635, 10.138, 15.523], [5.62, 3.344, 17.524]]}, "run_times": ["melt and quench of 2 cells with the learned potential PET-MAD, 64 runs (166 atoms): 2,174 to 5,168 s each on 4 vCPUs (AMD EPYC, Intel Xeon).", "r²SCAN relaxation, 128 runs (166 atoms): 127 to 1,199 s each on 16 vCPUs (AMD EPYC, Intel Xeon).", "HSE06 single point, 3 runs (166 atoms): 508 to 997 s each on 16 vCPUs (AMD EPYC, Intel Xeon)."]}